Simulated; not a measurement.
{"formula": "Na2MoO4", "space_group": "Fddd", "property": "lattice thermal conductivity", "of": {"temperature_K": 300}, "method": {"name": "the phonons' Boltzmann equation with three-phonon, four-phonon and isotope scattering, and wave-like tunnelling between branches, on forces from r²SCAN", "program": "The DFT code, phono3py 4.13 and FourPhonon 1.3, with our own scripts for the force constants", "known_error": "In our tests near 300 K, some in PBEsol, crystals that were too anharmonic for this method or had imaginary modes came out at 0.3 to 4 times the measured value."}, "notes": ["The crystal is taken as perfectly ordered, and any mixing of its elements on one kind of site, as in a solid solution, would usually lower the conductivity, and greatly if their masses differ widely.", "Wavevectors q are in the reciprocal axes of the conventional cell.", "The remaining notes are on the crystal's structure and ground state.", "A real form can lie above another if it is made at high pressure or temperature. DFT can also misrank two forms, as r²SCAN puts rutile above anatase, and hcp Co above bcc.", "In a wide-gap oxide of Ti, V, Nb, Ta, Mo or W, the gap in r²SCAN is typically 0 to 15% below the measured edge of absorption, by our tests."], "caution": "Some of these results are doubtful; see the notes after them.", "values": {"conductivity_W_per_m_K": null}, "structure": {"origin_choice": 2, "cell": {"a": 6.388, "b": 10.332, "c": 12.662}, "sites": [["Na", "16f", 0.125, 0.444, 0.125], ["Mo", "8a", 0.125, 0.125, 0.125], ["O", "32h", 0.0322, 0.2708, 0.4524]], "relaxed_in": "r²SCAN", "starting_structure": "a calculated one from the Materials Project"}, "ground_state": {"method": "r²SCAN", "program": "dft", "energy_above_hull_meV_per_atom": 37, "magnetic_order": "none"}, "notes_on_the_results": {"notes": ["The conductivity isn't settled, since at 300 K the calculated widths of its phonons are on average 26.5% of their frequencies, counting none as over 100%, and we trust this perturbation theory only up to 8%. Without four-phonon scattering, whose calculated rates are unsure once they are so high, the mean width would be 12.1%. The fitted force constants give no imaginary phonon.", "The solution itself came to 0.75 W/(m K), as a mean over directions. That and the figures below may be far off, and count as no values. In our tests, crystals that were too anharmonic mostly came out at 0.4 to 0.9 times their measured conductivities, but CuI at 4 times. The force constants were fitted to the forces in 100 randomly displaced supercells, with Born charges found by perturbation theory with r²SCAN.", "By direction, the solution came to 0.61 W/(m K) along a, 0.68 along b and 0.95 along c.", "The heat capacity is 2.19 MJ/(m³ K). In displacements as large as classical thermal motion's, the cubic forces are 16% of the harmonic ones. The strongest bonds set that figure, which says little of a loosely held atom. Over all the modes, most of which carry little heat, the phonons' widths are on average 26.5% of their frequencies, and would be 12.1% without four-phonon scattering. Four-phonon collisions make 49% of the scattering of those that carry the heat.", "Half of the heat is carried by phonons below 84 cm⁻¹, and nine tenths below 352, in a spectrum that reaches 920 and whose widest gap runs from 399 to 828. Half is carried by free paths of over 0.50 nm, in modes that hold 7.7% of the heat capacity. Half is carried by phonons that are faster than 1.8 km/s, and half by those that live longer than 0.31 ps. These medians follow whichever modes still carry the heat, so more scattering can raise them.", "By frequency, in steps of 50 cm⁻¹ from zero, the shares of the heat are 27, 29, 6, 5, 9, 5, 7 and 6%, with 5% above 400. By branch, counted from the lowest at each wavevector, the first 6 carry 18, 12, 5, 8, 4 and 4%, and the other 36 together 49%.", "These are the 8 modes with the largest shares of the heat on this mesh of 700 wavevectors, each with its number of equivalent wavevectors, its frequency, speed and lifetime, and their joint share: branch 1 at q = (1/7, 0, 0), ×2, 17 cm⁻¹, 1.8 km/s, 9.6 ps, 1.7%; branch 1 at q = (1/7, 0, 1/5), ×4, 18 cm⁻¹, 2.2 km/s, 4.0 ps, 1.5%; branch 1 at q = (1/7, 1/5, 0), ×4, 18 cm⁻¹, 1.9 km/s, 4.7 ps, 1.3%; branch 1 at q = (0, 1/5, 1/5), ×4, 19 cm⁻¹, 2.4 km/s, 2.8 ps, 1.1%; branch 2 at q = (0, 2/5, 1/5), ×4, 33 cm⁻¹, 5.1 km/s, 0.70 ps, 1.0%; branch 1 at q = (1/7, 1/5, 1/5), ×8, 25 cm⁻¹, 2.2 km/s, 1.5 ps, 1.0%; branch 2 at q = (0, 1/5, 2/5), ×4, 29 cm⁻¹, 3.9 km/s, 1.1 ps, 0.9%; branch 4 at q = (0, 1/5, 2/5), ×4, 58 cm⁻¹, 3.9 km/s, 0.90 ps, 0.7%. The modes nearest Γ also stand for the longer waves that the mesh misses, so their shares, and those of the lowest frequencies, depend on the mesh. The four-phonon rates are sampled at random, so the lifetime and share of a mode that is scattered mostly that way can be far off.", "It would be 50% higher without four-phonon scattering, the same with one isotope of each element, and 1% higher by relaxation times. Tunnelling between modes gives 68% of it, or 0.51 W/(m K), which is left out of the shares of the heat above. In grains of 100 nm, whose walls scatter every phonon, it is 0.74 W/(m K), or 99% as much. That includes 0.51 W/(m K) of tunnelling, which was calculated again with the walls' scattering added to the modes' widths. Of the heat in those grains, tunnelling aside, half is carried below 85 cm⁻¹ and nine tenths below 352, and the lowest three branches carry 34%. With tunnelling, the conductivity within such a grain is 0.61 W/(m K) along a, 0.68 along b and 0.94 along c. Tunnelling isn't calculated again for the mean values without four-phonon scattering and with one isotope of each element, but is held at 0.51 W/(m K).", "By the fitted force constants, the lowest optical mode at Γ is 35 cm⁻¹, with 61% of its kinetic energy on O and 38% on Na; and the lowest mode of the waves that double the cell, at the zone-boundary point q = (0, 0, 1), is 31 cm⁻¹, moving the atoms mostly along b, with 40% of its kinetic energy on Mo, 30% on O and 29% on Na. Under 40 cm⁻¹ the fit can be off by tens of cm⁻¹, and can hide a weak instability. A mode can be low because its atoms are heavy, so these shares needn't show which atom is held most loosely.", "At 300 K its phonons are strongly damped. Heat then also shifts their frequencies, which is left out, and can change the value by a third or more. The widths and the four-phonon share may be too high, and the conductivity too low, since the crystal has stiff bonds, with phonons up to 920 cm⁻¹, and where such bonds swing, as in a molecular ion, this method can overstate four-phonon scattering.", "A separate calculation of its harmonic spectrum, by frozen waves, found no imaginary mode at its own wavevectors.", "The remaining notes are on the crystal's structure and ground state.", "The crystal lies 37 meV per atom above another structure of this formula, a measured one (COD 2240655) in space group Fd-3m."]}, "run_times": {"this_property": ["Drawing of randomly displaced supercells: 2 s on 4 vCPUs (AMD EPYC).", "r²SCAN single point, 72 runs: from 4 s (70 atoms, 4 k-points) to 24 s (56 atoms, 2×2×2 k-mesh) on 16 vCPUs, summing to 16 min.", "r²SCAN single point, 32 runs: from 10 s (42 atoms, 4 k-points) to 27 s (42 atoms, 2×2×2 k-mesh) on 4 vCPUs (Intel Xeon), summing to 9.4 min.", "r²SCAN DFPT permittivity and Born charges with their ground state (14 atoms, 45 k-points, further k-points of its own for the field's response): 11 s on 16 vCPUs (Intel Xeon).", "phono3py and FourPhonon, phonon Boltzmann transport with three-phonon scattering and randomly sampled four-phonon processes, after a fit of force constants to given forces (14 atoms, 700 three-phonon q-points): 5.8 min on 16 vCPUs (AMD EPYC).", "Together these used 6.4 vCPU-hours."]}}